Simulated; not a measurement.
{"formula": "W5RhIr4", "space_group": "P4/mmm", "property": "orbital make-up of the electronic states", "method": {"name": "r²SCAN, with Löwdin's projections of the states", "program": "our DFT code", "known_error": "In our tests on 61 crystals, our DFT code and VASP agreed within 0.05 eV on a centre and 1 point on a share nine times in ten, but another choice of orbitals often changes a share by 10 to 60% of itself, and typically moves a centre by 0.1 eV, or by 0.3 for an early metal's d and 0.7 for a metal's p."}, "notes": ["Our DFT code projects the states on free atoms' orbitals, made orthogonal by Löwdin's method, and our own script averages over energy, so counts and shares are approximate.", "A shell's centre is the mean energy of the middle 80% of its filled states, over all its element's atoms, and its marks are the means around their 10% and 90% points. Its count includes its share of the bonds, so a formally empty shell has one too.", "Energies are from the Fermi level, and states are counted down to −12 eV, or −17 for W 5d. A shell may have gaps between its marks, so its centre is a mean and needn't be a level. Weight in a distant band can pull a mark far out, and the centre too.", "Densities of states are of both spins, and are converged to about 5%, except beside narrow peaks and in dips. Those at the Fermi level are averaged over about 0.1 eV, so beside a steep edge they take in its tail.", "The rest of the states lies in shells that aren't named, such as most elements' outer s, or in no orbital, as between the atoms. Most metals' empty p shells aren't projected on, so their neighbours' counts and shares take in part of that weight.", "These states are calculated without spin–orbit coupling, which would split Ir 5d and W 5d."], "values": {"filled_shells": {"W 5d": {"electrons_per_atom": 4.9, "centre_eV": -3.26, "lower_mark_eV": -6.3, "upper_mark_eV": -0.8}, "Rh 4d": {"electrons_per_atom": 8.2, "centre_eV": -3.31, "lower_mark_eV": -5.5, "upper_mark_eV": -1.2}, "Ir 5d": {"electrons_per_atom": 7.8, "centre_eV": -3.76, "lower_mark_eV": -6.3, "upper_mark_eV": -1.2}}, "states_at_the_fermi_level_per_eV_per_atom": 0.4, "mean_states_per_eV_per_atom_in_ranges_from_the_fermi_level": {"−1.5 to 0 eV": 0.79, "−0.3 to 0 eV": 0.46, "0 to 0.3 eV": 0.38, "0 to 1.5 eV": 0.66}, "shares_at_the_fermi_level_percent": {"W 5d": 57, "Ir 5d": 25, "Rh 4d": 7, "the rest": 10}, "states_at_the_fermi_level_per_eV_per_atom_of_its_element": {"W 5d": 0.46, "Rh 4d": 0.29, "Ir 5d": 0.26}}, "structure": {"cell": {"a": 2.757, "c": 19.524}, "sites": [["W", "1a", 0, 0, 0], ["W", "2g", 0, 0, 0.2003], ["W", "2g", 0, 0, 0.4004], ["Rh", "1d", 0.5, 0.5, 0.5], ["Ir", "2h", 0.5, 0.5, 0.1002], ["Ir", "2h", 0.5, 0.5, 0.3006]], "relaxed_in": "r²SCAN", "starting_structure": "a calculated one from the Alexandria database"}, "ground_state": {"method": "r²SCAN", "program": "our DFT code", "energy_above_hull_meV_per_atom": 14, "magnetic_order": "none"}, "notes_on_the_results": {"notes": ["Within 1.5 eV of the Fermi level the density of states, per eV and atom and averaged over about 0.1 eV, is highest (1.02) at the lower end of that range. Within 1.5 eV of the Fermi level it is lowest (0.36) at +0.35 eV."]}, "run_times": {"this_property": ["Our DFT code, r²SCAN single point with density of states (10 atoms, 507 k-points, 2,304-point k-mesh for the density of states): 20 s on 16 vCPUs (AMD EPYC)."]}}